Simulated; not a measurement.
{"formula": "CsZn4As3", "space_group": "P4/mmm", "property": "band gap", "method": {"name": "HSE06, without phonons or spin–orbit coupling, but for the values that name the coupling", "program": "dft"}, "notes": ["The change that spin–orbit coupling makes to the gap is from HSE06 made self-consistent with it.", "In our tests on 16 gaps under 4 eV, HSE06 with the coupling was 0.2 eV narrower than measured on average, and it can be 1 eV narrower in an ionic crystal."], "caution": "The crystal's structure or ground state is in some doubt; see the notes after the results.", "values": {"band_gap_eV": 0.59, "gap_type": "direct", "valence_top_at": "Γ", "conduction_bottom_at": "Γ", "least_direct_gap_eV": 0.59, "band_gap_with_spin_orbit_eV": 0.48, "least_direct_gap_with_spin_orbit_eV": 0.48}, "structure": {"cell": {"a": 4.171, "c": 10.708}, "sites": [["Cs", "1a", 0, 0, 0], ["Zn", "4i", 0, 0.5, 0.3473], ["As", "1b", 0, 0, 0.5], ["As", "2h", 0.5, 0.5, 0.2206]], "relaxed_in": "r²SCAN", "starting_structure": "a measured one from the Crystallography Open Database"}, "ground_state": {"method": "r²SCAN", "program": "dft", "energy_above_hull_meV_per_atom": 0, "band_gap_eV": 0.2, "magnetic_order": "none"}, "notes_on_the_results": {"notes": ["The remaining notes are on the crystal's structure and ground state.", "Learned potentials relaxed some other structures of this formula and put them higher, and DFT didn't calculate them, so one may still be lower."], "on_the_method": {"known_error": "In our tests on 27 semiconductors to which it gave under 1 eV, HSE06 missed the measured gap by 0.2 eV on average."}}, "run_times": {"this_property": ["HSE06 single point with band energies, 6 runs (8 atoms, 147 k-points): from 36 s (bands at 6 k-points) to 40 s (bands at 9 k-points) on 16 vCPUs (AMD EPYC), summing to 3.8 min.", "r²SCAN+SOC single point with band energies (8 atoms, 72 k-points, with a search for the band edges over many further k-points): 13 s on 16 vCPUs (AMD EPYC).", "HSE06+SOC single point (8 atoms, 147 k-points): 2.3 min on 16 vCPUs (AMD EPYC).", "HSE06+SOC single point with band energies, 3 runs (8 atoms, 147 k-points): from 3.0 min (bands at 9 k-points) to 3.4 min (bands at 5 k-points) on 32 vCPUs (AMD EPYC), summing to 9.8 min.", "Together these used 6.9 vCPU-hours."]}}